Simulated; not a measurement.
{"formula": "KF", "space_group": "Fm-3m", "property": "infrared spectrum", "method": {"name": "r²SCAN, from the harmonic vibrations at Γ and the Born charges", "program": "our DFT code", "known_error": "In our tests of r²SCAN on 200 measured infrared and Raman lines of 41 crystals, half of the frequencies were within 1.6% and nine in ten within 7%, soft ones worst, but no intensity was compared with a measurement."}, "notes": ["By symmetry, the optical modes are T1u, seen in infrared spectra alone.", "The lines are at their harmonic, transverse frequencies. Stability away from Γ wasn't calculated. Intensities are areas, averaged over directions and for a mole of the formula as it's written. A relative one has the largest as 100. Only the main shares of the kinetic energy are given.", "The remaining notes are on the crystal's structure and ground state.", "The gap of a halide in r²SCAN is typically 25 to 35% too narrow, by our tests."], "caution": "The crystal's structure or ground state is in some doubt; see the notes after the results.", "structure": {"cell": {"a": 5.318}, "sites": [["K", "4a", 0, 0, 0], ["F", "4b", 0.5, 0.5, 0.5]], "relaxed_in": "r²SCAN", "starting_structure": "a measured one from the Crystallography Open Database"}, "values": {"infrared_active_lines": 1, "strongest_line_cm-1": 193, "its_intensity_km_per_mol": 293, "total_intensity_km_per_mol": 293, "highest_polar_longitudinal_frequency_cm-1": 324, "lines": [{"frequency_cm-1": 193, "symmetry": "T1u", "relative_intensity": 100, "raman_active": false, "kinetic_energy": "F 67%, K 33%"}]}, "measured": ["The measured highest infrared-active phonon that isn't an LO mode is 191 cm⁻¹, by far-infrared transmission, on a film (Fuller, thesis, 1965).", "A measured frequency includes anharmonicity, which a harmonic one leaves out, and a mode that the measurement doesn't see can lie higher.", "Measured: zone-centre LO phonon 326 cm⁻¹ (cubic)."], "ground_state": {"method": "r²SCAN", "program": "our DFT code", "energy_above_hull_meV_per_atom": 0, "magnetic_order": "none"}, "notes_on_the_results": {"notes": ["The measured lines, matched by symmetry and order, are as quoted by Abou Haibeh and Huberman (arXiv:2311.05107).", "The Born charges, as means over directions and each element's atoms, are 1.13 for K and −1.13 for F. A flat surface's strongest phonon polariton, at which the permittivity is −1, lies at 286 cm⁻¹.", "The remaining notes are on the crystal's structure and ground state.", "Only estimates put some other structures of this formula higher, so one may still be lower. They rest partly on a stored DFT result in ABINIT's r²SCAN, shifted by a fit to the scale of our DFT code's r²SCAN, and partly on a structure that a learned potential relaxed, and DFT didn't."]}, "run_times": {"this_property": ["Our DFT code, r²SCAN DFPT Γ-point phonons, permittivity and Born charges with their ground state (2 atoms, 6×6×6 k-mesh, further k-points of its own for the field's response): 5 s on 4 vCPUs (AMD EPYC)."]}}